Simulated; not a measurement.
{"formula": "SrRhPtAl5", "space_group": "Imm2", "property": "optical response and colour of a metal", "method": {"name": "r²SCAN", "program": "dft", "known_error": "In our tests on 21 metals, its reflectance near 633 nm missed the measured one by 4 percentage points in the median, but by 19 to 28 in copper, TiN and AuAl₂, and in an earlier test by 38 in VN."}, "notes": ["The spectrum is that of independent particles, without local fields or spin–orbit coupling. The free electrons' damping isn't calculated, but taken as 0.1 eV. The transitions between bands are smeared by 0.1 eV, and their lifetimes, which would smooth peaks and dips, are left out.", "A reflectance is a flat surface's at normal incidence, and the colour is that of its mirror reflection in daylight. They and ε are means over polarisations. The film is free-standing and has that mean ε, and the sunlight is AM1.5G. The sphere is far smaller than the wavelength, and a value for a range is a mean over photon energy.", "The lowest plasmon is taken as the first energy at which ε₁ rises through zero with an ε₂ under 2, or under 5 if that zero is sharp. The strongest peak of energy loss can lie far higher. Over 8 eV ε₁ often grazes zero, so the plasmon can be many eV wide, and another zero could have counted. Its energy hasn't been tested against measurement."], "structure": {"cell": {"a": 4.11, "b": 7.312, "c": 10.048}, "sites": [["Sr", "2a", 0, 0, 0], ["Rh", "2b", 0, 0.5, 0.2323], ["Pt", "2b", 0, 0.5, 0.7622], ["Al", "2b", 0, 0.5, 1.0001], ["Al", "4d", 0, 0.1862, 0.6587], ["Al", "4d", 0, 0.1916, 0.3381]], "relaxed_in": "r²SCAN", "starting_structure": "a calculated one from the Open Quantum Materials Database"}, "values": {"unscreened_plasma_energy_of_free_electrons_eV": 4.87, "least_unscreened_plasma_energy_over_polarisations_eV": 4.04, "polarisation_of_plasmon_and_onset": "along a", "lowest_plasmon_eV": 14.88, "interband_onset_eV": null, "reflectance_percent": {"450 nm": 48, "550 nm": 50, "633 nm": 62, "650 nm": 64}, "permittivity_at_633_nm": {"ε1": -8.0, "ε2": 12}, "interband_ε2": {"0.5 eV": 58, "0.75 eV": 43, "1 eV": 34, "1.25 eV": 34, "1.5 eV": 21, "2 eV": 11, "3 eV": 10, "5 eV": 6.7}, "plasmonic_quality_−ε1/ε2_at_633_nm": 0.67, "colour_CIELAB": {"L*": 77, "a*": 7, "b*": 4, "C*": 8}, "sunlight_absorbed_by_an_opaque_piece_percent": 37, "daylight_through_a_10_nm_film_percent": 37, "width_of_hyperbolic_range_eV": 0.0, "absorption_of_a_small_sphere_in_water_um2_per_um3": {"400 to 700 nm": 22, "700 to 1350 nm": 4.9}, "mean_interband_ε2_from_800_to_2500_nm": 36}, "ground_state": {"method": "r²SCAN", "program": "dft", "energy_above_hull_meV_per_atom": 40, "magnetic_order": "none"}, "notes_on_the_results": {"notes": ["The free electrons' plasma energy is 4.87 eV (5.6 along a, 4.0 along b and 4.8 along c). The plasmon is given for light polarised along a, where the crystal conducts best. With the transitions between bands, the lowest plasmon lies at 14.88 eV, where that polarisation's ε₁ rises through zero and ε₂, with the free electrons' part, is 0.65.", "For light polarised along a, the ε₂ of the transitions between bands is already over 1 at 0.3 eV, the lowest energy that is looked at, so no onset is given. A clear window, in which it stays under 1 just above the plasmon, is looked for only where the plasmon lies under 5 eV.", "At 633 nm, depending on the polarisation, it reflects 65% along a, 65% along b and 57% along c, a contrast of 9 points by the unrounded values.", "The absorption of a small sphere of it in water has no strong, clear peak between 0.5 and 5 eV, but rises to 76 μm² per μm³ by 5 eV. The sphere's plasmon needs ε₁ near −3.5 and a small ε₂.", "From 2.31 eV to 2.50 eV, ε₁ is negative for one polarisation and positive for another, and that is the widest of several such stretches. But to count as hyperbolic it has to be larger in size than ε₂ in both, and no such range is 0.05 eV wide. Within that stretch it comes nearest at 2.40 eV, where ε is −2.2 + 11i along a, −3.4 + 11i along b and 0.32 + 12i along c."]}, "run_times": {"this_property": ["r²SCAN single point with independent-particle optics (8 atoms, 432 k-points, 216-point k-mesh for the optics, 92 bands, k·p interpolation between the k-points): 2.4 min on 4 vCPUs (Intel Xeon)."]}}